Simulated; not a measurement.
{"title": "Diffusion of Al through ordered Ti₂CN, by Ti vacancies", "series": ["Al in conducting nitrides, on a metal's site", "Guests in ordered Ti₂CN, on the Ti site"], "method": "Plane-wave PAW DFT in our DFT code, in a neutral periodic cell of the ideal crystal, of fixed size, at 0 K, with no zero-point energy or spin–orbit coupling. The learned potential PET-OMat-S 1.0 proposed starting structures, and gives none of the values. r²SCAN relaxed them with quicker settings: a 2×2×2 k-mesh, a smearing of 0.2 eV, coarser grids, larger cores for a host's late metals, and plane waves that fade out around 390 eV. r²SCAN's energies are single points at those structures, on a 6×6×6 mesh (interpolated from a coarser one) with that cutoff at 510 eV and a search for lower electronic and magnetic states, and are extrapolated from a smearing of 0.1 eV to none. PBEsol, RPBE and optB86b-vdW gave single points on the coarse mesh, with spin only where r²SCAN has moments and with those structures stretched to each one's own lattice, and take r²SCAN's correction for the mesh. HSE06 did likewise at r²SCAN's lattice, for r²SCAN's lowest form and highest saddle alone, though a hybrid on so coarse a mesh is unreliable in a conductor.", "search": "The potential found 25 forms and tried 122 paths between them. r²SCAN then made 16 relaxations, screened the saddles that could matter by single points, and made 21 climbing-image elastic bands, from bent starts. No saddle's vibrations were calculated. The search allows one vacancy, within 5.4 Å of the guest, and at most one host atom on a wrong site, so it leaves out clusters of vacancies. This is diffusion through the perfect lattice, while in a real film grain boundaries are often much faster.", "definitions": "The migration barrier is the highest saddle of the lowest path found on which the guest can travel without end, over the defect's lowest form. The pair has to travel as a whole, so the vacancy must also get round the guest, or leave it and come back. A binding energy is positive where the two attract. The activation energies are the highest saddle over the lone guest on its site, with and without the cost of making the vacancy, and hold at low temperature while few guests are paired. But where a vacancy costs less than the binding energy, most guests on these sites are paired in equilibrium, so the one with equilibrium vacancies counts from the pair, and equals the migration barrier. Clusters aren't allowed for. A guest that prefers another sort of site has to pay that difference too. A removed host atom joins its own pure element (hexagonal close-packed Ti; diamond; N₂ gas), so energies for different sites aren't for one equilibrium. A relaxation volume is by how much the defect would swell the crystal at a fixed shape (which the bulk modulus also assumes), and directions are on the conventional cell's three axes.", "known_errors": "Against measurements, the main method's activation energies with equilibrium vacancies, taken at a pure element's chemical potential or midway between the two and not at these records' narrower limits, were 51% off on average (2.25 eV, and at worst 101% too high, for Mo in MoSi₂) for 10 cases in TiC, ZrC, NbC, NiAl, MoSi₂, TiSi₂, CoSi₂ and TiN, and 9 were too high. That misses our mark for the values. The other functionals erred alike. The cell's size and the search's limits explain a part. The rest, which wasn't tested, is probably that real samples are off stoichiometry, and diffuse by clusters of defects or along boundaries. So diffusion in a real film may be many decades faster. The barrier wasn't checked apart from the other terms. In tests, a final mesh 1.6 times as dense moved 9 barriers by 0.01 eV on average (0.4% of their size, and 0.03 eV at most), and 21 vacancies' formation energies by 0.03 eV on average (1.4% of their size, and 0.13 eV at most). Cells of twice the size moved 14 barriers by 0.09 eV on average (3.0% of their size, and 0.39 eV at most), and 12 vacancies' formation energies by 0.07 eV on average (2.3% of their size, and 0.29 eV at most). VASP in our DFT code's place moved 7 barriers by 0.01 eV on average (0.3% of their size, and 0.02 eV at most), and 4 vacancies' formation energies by 0.01 eV on average (0.3% of their size, and 0.02 eV at most). The search can miss a lower path or form. Of 53 routes that a test searched again, twice as hard and with other potentials, 4 ended with a saddle or a resting form over 0.1 eV lower, and 2 with one that much higher, by up to 23% of the barrier. Binding energies are less sure in proportion. The denser mesh moved 7 of them by 0.03 eV on average (9% of their size, and 0.06 eV at most), and the larger cells moved 10 by 0.04 eV (10%, and 0.14 eV at most).", "host": {"name": "ordered Ti₂CN", "structure": "rock salt with C and N in the γ-LiFeO₂ order, as a model of the random alloy", "space_group": "I4_1/amd (141)", "r²SCAN lattice constants, Å": [4.272, 4.272, 8.582], "r²SCAN bulk modulus, GPa": 280, "supercell": "128 sites, at least 12.08 Å from their images", "formation energy, eV per atom": {"r²SCAN": -1.54, "PBEsol": -1.47, "RPBE": -1.24, "optB86b-vdW": -1.49}, "r²SCAN mean Bader charges, e": {"Ti": 1.83, "C": -1.9, "N": -1.76}}, "values": {"migration barrier, eV": {"r²SCAN": 4.23, "PBEsol": 4.37, "RPBE": 3.92, "optB86b-vdW": 4.25, "HSE06": 4.2}, "vacancy's formation energy, eV": {"against pure Ti": {"r²SCAN": 5.65, "PBEsol": 6.03, "RPBE": 5.2, "optB86b-vdW": 5.8}}, "activation energy with equilibrium vacancies, eV": {"against pure Ti": {"r²SCAN": 9.84, "PBEsol": 10.38, "RPBE": 9.1, "optB86b-vdW": 10.02}}, "binding energy of the lowest pair, eV": {"r²SCAN": 0.03, "PBEsol": 0.02, "RPBE": 0.03, "optB86b-vdW": 0.03}, "activation energy at a fixed concentration of vacancies, eV": {"r²SCAN": 4.19, "PBEsol": 4.35, "RPBE": 3.9, "optB86b-vdW": 4.22}, "r²SCAN binding energy of a pair 5.25 Å apart, partly with the quicker settings, eV": 0.0, "the path's highest hop that moves the guest": {"in which": "the guest moves 2.83 Å", "its top over the lowest pair, eV": {"r²SCAN": 2.52, "PBEsol": 2.6, "RPBE": 2.33, "optB86b-vdW": 2.5}}, "directions": "That barrier is for travel in all three dimensions.", "agreement": "r²SCAN, PBEsol, RPBE and optB86b-vdW put the migration barrier from 3.92 to 4.37 eV, a spread of 11% of r²SCAN's value."}, "rates": {"about": "Each is log₁₀ of a rate in s⁻¹, as ν exp(−E/kT) with that functional's energy. ν is 7 THz, the frequency in a sine-shaped well of the limiting hop's r²SCAN height, length and mass. That leaves out the entropy and the number of equivalent hops, which can add two or more decades, and an error of 0.1 eV is 0.75 decades at 400 °C.", "one pair's passages over the highest saddle": {"100 °C": {"r²SCAN": -44.2, "PBEsol": -46.1, "RPBE": -40.1, "optB86b-vdW": -44.6}, "400 °C": {"r²SCAN": -18.8, "PBEsol": -19.9, "RPBE": -16.5, "optB86b-vdW": -19.0}, "800 °C": {"r²SCAN": -7.0, "PBEsol": -7.7, "RPBE": -5.6, "optB86b-vdW": -7.1}}}, "the lowest form, in r²SCAN": {"form": "The guest is on a site of Ti, 0.03 Å from its centre. Empty site: Ti (4.3 Å from the guest).", "guest's nearest atoms' distances, Å": {"N": [1.99, 2.09, 2.11], "C": [2.13, 2.13, 2.16]}, "guest's Bader charge, e": 2.51, "guest's Bader volume, Å³": 3.5, "guest's moment, μB": 0.0, "relaxation volume, Å³": -3.2, "atoms around the guest (x y z from it, Å)": "N 1.99 0.00 0.00; N -2.09 0.00 0.00; N -0.01 0.00 -2.11; C 0.00 2.13 0.00; C 0.00 -2.13 0.00; C 0.00 0.00 2.16; Ti 0.01 -2.12 2.11; Ti 0.01 2.13 2.11; Ti 0.01 2.13 -2.11; Ti 0.01 -2.13 -2.11; Ti 2.18 2.07 -0.01; Ti 2.18 -2.07 -0.01; Ti -2.12 2.13 -0.02; Ti -2.12 -2.13 -0.02; Ti -2.12 0.00 -2.15; Ti -2.12 0.00 2.16; Ti 2.18 0.00 2.11; Ti 2.20 0.00 -2.11"}, "the highest saddle, in r²SCAN": {"on a hop in which": "an atom of Ti moves 2.89 Å", "that atom's nearest atoms' distances, Å": {"C": [1.87, 2.14], "N": [1.87, 2.17]}, "guest's nearest atoms' distances, Å": {"N": [2.0, 2.0, 2.18], "C": [2.03, 2.2, 2.27], "Ti": [2.49]}, "guest's Bader charge, e": 2.48, "guest's Bader volume, Å³": 3.5, "guest's moment, μB": 0.0, "relaxation volume, Å³": 3.5, "atoms around the guest (x y z from it, Å)": "N -0.13 0.11 -1.99; N 2.00 0.11 0.11; C -0.12 -2.02 0.12; N -2.16 0.14 0.22; C -0.23 0.18 2.18; C 0.06 2.27 -0.09; Ti -1.20 1.82 1.21; Ti 2.02 -2.05 0.10; Ti -0.14 -2.05 -2.01; Ti 2.02 0.12 -2.06; Ti 1.97 0.21 2.27; Ti -0.12 -2.01 2.24; Ti -2.26 0.18 -2.00; Ti -2.27 -2.01 0.11; Ti 2.04 2.28 0.13; Ti -0.15 2.28 -2.05; Ti -2.39 -0.04 2.40; C 2.00 -2.03 -2.02"}, "path": {"about": "Energies here are r²SCAN's with the quicker settings, over form A, which is the lowest with the final ones. These hops can be repeated without end, and each round advances the guest by 4.27 Å along [0 1 0] on average.", "forms": {"A": {"energy, eV": 0.0, "form": "The guest is on a site of Ti, 0.03 Å from its centre. Empty site: Ti (4.3 Å from the guest)."}, "B": {"energy, eV": -0.02, "form": "The guest is on a site of Ti, 0.02 Å from its centre. Empty site: Ti (4.3 Å from the guest)."}, "C": {"energy, eV": 0.14, "form": "The guest is on a site of Ti, 0.11 Å from its centre. Empty site: Ti (2.9 Å from the guest)."}, "D": {"energy, eV": 0.09, "form": "The guest is on a site of Ti, 0.1 Å from its centre. Empty site: Ti (2.9 Å from the guest)."}, "E": {"energy, eV": 0.11, "form": "The guest is on a site of Ti, 0.12 Å from its centre. Empty site: Ti (2.9 Å from the guest)."}, "F": {"energy, eV": 0.12, "form": "The guest is on a site of Ti, 0.06 Å from its centre. Empty site: Ti (2.9 Å from the guest)."}}, "hops": [{"from": "B", "to": "C", "in which": "an atom of Ti moves 2.9 Å", "top, eV": 3.74}, {"from": "C", "to": "D", "in which": "the guest moves 2.83 Å", "top, eV": 2.48}, {"from": "D", "to": "E", "in which": "an atom of Ti moves 2.91 Å", "top, eV": 3.67}, {"from": "E", "to": "F", "in which": "an atom of Ti moves 2.89 Å", "top, eV": 4.15}, {"from": "F", "to": "E", "in which": "an atom of Ti moves 2.89 Å", "top, eV": 4.15}, {"from": "E", "to": "D", "in which": "an atom of Ti moves 2.91 Å", "top, eV": 3.67}, {"from": "D", "to": "C", "in which": "the guest moves 2.83 Å", "top, eV": 2.48}, {"from": "C", "to": "B", "in which": "an atom of Ti moves 2.9 Å", "top, eV": 3.74}]}, "run_times": ["r²SCAN relaxation of the perfect supercell, in our DFT code (128 atoms): 63 s on 16 vCPUs (AMD EPYC).", "r²SCAN single points at the full cutoff, on the fine mesh with a search for lower electronic states, and on the coarse mesh, in our DFT code, 8 runs (127 to 128 atoms): 909 to 1,610 s each on 16 vCPUs (AMD EPYC).", "single points in PBEsol, RPBE, optB86b-vdW, in our DFT code, 4 runs (127 to 128 atoms): 143 to 1,138 s each on 8 vCPUs (AMD EPYC).", "relaxations of a reference crystal or molecule in each functional, in our DFT code, 10 runs (2 to 8 atoms): 4 to 119 s each on 8 vCPUs (AMD EPYC).", "a search for forms and paths with the learned potential PET-OMat-S 1.0, which only proposes structures (127 atoms): 963 s on 8 vCPUs (AMD EPYC).", "a stretch of the search for the lowest path, which is many r²SCAN relaxations and elastic bands, in our DFT code, 4 runs (127 atoms): 811 to 2,940 s each on 16 vCPUs (AMD EPYC, Intel Xeon).", "single points in HSE06, in our DFT code (127 atoms): 56 s on one H200.", "a search for single sites' forms with the learned potential PET-OMat-S 1.0, which only proposes structures, 2 runs (127 to 128 atoms): 69 to 212 s each on 4 vCPUs (AMD EPYC, Intel Xeon).", "r²SCAN relaxations of one site, in our DFT code, 2 runs (127 to 128 atoms): 61 to 420 s each on 8 vCPUs (AMD EPYC)."]}